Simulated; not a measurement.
{"property": "formation energy and charge levels of a defect in a 2D semiconductor or insulator", "host": "monolayer MoTe₂ (2H)", "formula": "MoTe2", "defect": "Si on a site of Te beside a vacancy on a site of Te in the same plane of atoms", "symbol": "Si_Te–v_Te", "series": ["Atoms on a site of Te, beside a vacancy on a site of Te in the same plane of atoms, in monolayer MoTe₂, with what is put in changing", "Monolayers with Si on the site of an anion beside a vacancy on the site of an anion in the same plane of atoms, with the host changing"], "method": "Plane-wave PAW DFT in our DFT code, on a free-standing monolayer that repeats only in its plane, with no symmetry and no vibrations. r²SCAN+rVV10 made 89 rough relaxations in a cell of 36 sites at one k-point, from different sites, remade bonds, random moves and net spins, and from the lowest neutral shapes among 120 relaxations in a learned potential. The search had no starts from the learned potential PET-MAD. In 3,051 other cases its starts gave a neutral form over 0.1 eV (4% of a typical gap) below the other first starts' in 1.0%, and such a form of another defect in 2.4%. That test covered only neutral states. r²SCAN+rVV10 relaxed the lowest few at each charge in the main cell of 108 sites at Γ, and HSE06, which has no dispersion here, relaxed the lowest few of those, and each charge's shape at the next. r²SCAN+rVV10 also tried HSE06's lowest. rev-vdW-DF2 relaxed only r²SCAN+rVV10's lowest, or failing that HSE06's. Each of these three functionals has its own lattice, which is held. Forces were brought under 0.025 eV/Å. The charges from −2 to +2 were tried. The screened hybrid is a single point on HSE06's structure. It is r²SCAN with a share of exact exchange that follows the sheet's calculated screening, from 5% at short range to 100% at long range. Spin–orbit coupling is only in the values that name it, which are single points with any moment along the normal. Each listed charge's lowest state in the main cell was tested by our DFT code's search for lower electronic states. A charged cell is corrected to a lone defect by our own form of the dielectric-slab correction (after Komsa and others, Phys. Rev. X 4, 031044), with r²SCAN+rVV10's static polarisabilities and the far atoms' potentials.", "lab_check_and_known_error": "This kind missed its lab check for levels, sites and ionisation energies, and passed it for the type of doping. The levels were measured by tunnelling in Mo and W dichalcogenides on substrates, while these sheets are free, and are themselves uncertain by 0.1 to 0.35 eV. With spin–orbit shifts added, HSE06's one-electron levels missed 21 measured depths by 0.30 eV on average (14% of the gap, against a mark of 10%), mostly by being shallower, and ordered 87% of clearly different pairs rightly. Its charge transition levels missed 12 by 0.29 eV (15%), the screened hybrid's by 0.27 (14%), and both ordered only 55% rightly. HSE06 had the measured type of doping in 24 of 26 cases, and the site, shape or spin in 10 of 14, some of them measured on thicker crystals, and two hosts' ionisation energies missed by 3% on average. Before doubtful measurements were set aside those were 25 of 29, 10 of 15 and, for three hosts, 6%. No formation energy was checked against a measurement. In r²SCAN+rVV10, and mostly in Mo and W dichalcogenides, a cell about twice as large moved formation energies and levels by 0.02 eV on average (under 1% of the mean energy or gap), though a shallow carrier's can move by 0.2. In that functional VASP repeated 49 formation energies to 0.02 eV on average (0.7% of their mean size), and 99 levels to under 0.01 eV (0.3% of the gap). In 59 cases from across this kind, a search with three times the starts found an HSE06 state that was over 0.1 eV lower (4% of a typical gap) at 10 of 195 charges, by up to 0.85 eV, though at none in a Mo or W dichalcogenide.", "definitions": "A defect counts as named while its guests stay near their sites and no other atom leaves its own by most of a bond. Other defects of the same atoms, such as swaps, weren't searched in full. Charge transition levels are thermodynamic, between the lowest shapes and spins found at each charge, and include the weakly screened energy of charging a sheet in vacuum. Of the band gaps, only the screened hybrid's and G₀W₀'s have that energy too, so a level just beyond another method's edge (a negative depth) can be inside a free sheet's gap. The screened hybrid's depths can be a few tenths of an eV too large, as its gap is mostly wider than G₀W₀'s and lacks spin–orbit coupling. A substrate or a dielectric would narrow the gap, and make donors and acceptors shallower. A carrier spreads over the cell if its mean weight on the outer half of the atoms is over 60% of that on all. A charge that is only such a carrier isn't counted, and a method that doesn't hold a charge has no value for its levels. A defect that is positive at mid-gap acts as a donor, and one that is negative as an acceptor, while a neutral one may still be a deep trap. There two charges are given where a level lies within 0.1 eV, and a neutral defect's spread carrier counts as given up. The screening length is 2π times the in-plane polarisability. One-electron levels are Kohn–Sham eigenvalues above that method's valence band, aligned by the far atoms with no charge correction. They're among the ten bands on either side of the last filled one, less those that spread over the cell. Without spin or spin–orbit coupling each holds two electrons. HSE06's solid reservoirs have r²SCAN+rVV10's cells, which are scaled to its own minimum unless they hold layers, chains or molecules. In a limit that is rich in one of the host's elements, the monolayer sets the other's, and no further compound is considered. A method in which the monolayer is unstable against its elements has no such limits. Heights count from the bent sheet, and nearest atoms are in Å from the defect's middle, with z along the normal. Moments are Hirshfeld's. A small v is a vacancy.", "notes": ["In HSE06 and r²SCAN+rVV10 neutral Si_Te–v_Te is metastable, since the same atoms are lower as another defect, which is described at the end. No barrier between them was calculated, and no other neutral value is of that form.", "Si_Te–v_Te(-1) has opposed moments in HSE06, which favours them, so it may be a broken-symmetry stand-in for the true spin state. Its largest moment is 0.9 μB there, and 0.7 in r²SCAN+rVV10.", "Si_Te–v_Te(-2) is counted, in r²SCAN+rVV10 and the runs that start from it, with a net spin of 0 μB and another shape. There: One Si lies 0.94 Å inwards and 0.31 Å sideways from a site of Te, with 3 Mo at 2.46 (×2) and 2.50 Å and 1 Te at 2.57 Å. A site of Te is empty, and around it Mo–Mo is 2.88, 3.38 and 3.42 Å, against 3.54 Å in the perfect sheet. The two sites are 3.54 Å apart, in one plane of atoms. Of the host's atoms, these have drawn together: Mo–Mo from 3.54 to 2.88 Å. The sheet bends by 0.2 Å across the cell.", "Si_Te–v_Te(-2) has another spin within 0.05 eV in HSE06, so its spin is undecided.", "In HSE06 the level to the charge +2 lies well inside the valence band, and isn't listed.", "In the screened hybrid the charge +1 is stable over less than 0.15 eV, which is within the method's error."], "host_values": {"lattice_constants_Å": {"HSE06": [3.512], "r²SCAN+rVV10": [3.54], "rev-vdW-DF2": [3.538]}, "bonds_in_HSE06_Å": {"Mo–Te": [2.7]}, "band_gap_eV": {"HSE06": 1.57, "screened hybrid": 1.9, "r²SCAN+rVV10": 1.17, "rev-vdW-DF2": 1.11, "r²SCAN+rVV10 with spin–orbit coupling": 1.04, "G₀W₀ from r²SCAN, on HSE06's structure": 1.67}, "valence_band_from_the_vacuum_eV": {"HSE06": -5.22, "screened hybrid": -5.4, "r²SCAN+rVV10": -5.08, "rev-vdW-DF2": -5.08, "r²SCAN+rVV10 with spin–orbit coupling": -4.95}, "static_screening_length_in_r²SCAN+rVV10_Å": 67.6, "carriers_trapped_by_the_perfect_sheet": {"about": "In the same cells and methods, the sheet with no defect was searched for a pair of holes or of electrons that traps itself, from joined atoms and broken bonds, and in HSE06 for a single carrier, from a few distortions. A positive depth means that they are lower trapped than in the band, and a negative one that the state is metastable. No barrier to trapping was calculated, and none of this was checked against a measurement.", "states": [{"carriers": "an electron", "structure_in_HSE06": "No bond is made or broken. The largest moment is 0.78 μB, on Mo.", "transition": "(0/-1)", "below_the_conduction_band_eV": {"HSE06": -0.06, "screened hybrid": 0.02}}, {"carriers": "two electrons", "structure_in_HSE06": "No bond is made or broken. The largest moment is 0.80 μB, on Mo.", "transition": "(0/-2)", "below_the_conduction_band_eV": {"HSE06": -0.33, "screened hybrid": -0.24}}]}, "formation_energy_eV_per_formula_unit": {"HSE06": -1.0, "r²SCAN+rVV10": -0.66, "rev-vdW-DF2": -0.53}}, "formation_energy_when_neutral_eV": {"caution": "Some of these results are doubtful; see the notes after them.", "from diamond-structure Si and solid Te (P3_121)": {"HSE06": 4.18, "r²SCAN+rVV10": 4.15, "rev-vdW-DF2": 3.82}, "on the two limits": "They are lower bounds, since a guest's own compounds with the host's elements may form first, which can raise them by several eV.", "Mo-rich, with Si from diamond-structure Si": {"HSE06": 3.18, "r²SCAN+rVV10": 3.48, "rev-vdW-DF2": 3.29}, "Te-rich, with Si from diamond-structure Si": {"HSE06": 4.18, "r²SCAN+rVV10": 4.15, "rev-vdW-DF2": 3.82}, "notes_on_the_results": {"caution": ["At the charge 0 the same atoms were 0.1 eV lower as another defect, in HSE06, which isn't counted."]}}, "energy_to_part_it_into_its_two_neutral_defects_eV": {"HSE06": 0.01, "r²SCAN+rVV10": 0.02, "rev-vdW-DF2": 0.03}, "charge_with_the_Fermi_level_at_mid_gap": {"HSE06": "0", "screened hybrid": "0", "r²SCAN+rVV10": "0", "rev-vdW-DF2": "0"}, "charges_stable_within_the_gap": {"HSE06": [0, -1], "screened hybrid": [1, 0, -1]}, "charge_transition_levels": [{"transition": "(+1/0)", "caution": "Some of these results are doubtful; see the notes after them.", "from_the_vacuum_eV": {"HSE06": -5.34, "screened hybrid": -5.28, "r²SCAN+rVV10": -5.28}, "above_the_valence_band_eV": {"HSE06": -0.12, "screened hybrid": 0.12, "r²SCAN+rVV10": -0.2}, "below_the_conduction_band_eV": {"HSE06": 1.69, "screened hybrid": 1.78, "r²SCAN+rVV10": 1.37}, "notes_on_the_results": {"caution": ["At the charge 0 the same atoms were 0.1 eV lower as another defect, in HSE06, which isn't counted."]}}, {"transition": "(0/-1)", "caution": "Some of these results are doubtful; see the notes after them.", "from_the_vacuum_eV": {"HSE06": -4.25, "screened hybrid": -4.16, "r²SCAN+rVV10": -4.2, "rev-vdW-DF2": -4.12, "r²SCAN+rVV10 with spin–orbit coupling": -4.18}, "above_the_valence_band_eV": {"HSE06": 0.97, "screened hybrid": 1.24, "r²SCAN+rVV10": 0.87, "rev-vdW-DF2": 0.96, "r²SCAN+rVV10 with spin–orbit coupling": 0.76}, "below_the_conduction_band_eV": {"HSE06": 0.6, "screened hybrid": 0.67, "r²SCAN+rVV10": 0.3, "rev-vdW-DF2": 0.15, "r²SCAN+rVV10 with spin–orbit coupling": 0.27}, "notes_on_the_results": {"caution": ["At the charge 0 the same atoms were 0.1 eV lower as another defect, in HSE06, which isn't counted."]}}, {"transition": "(-1/-2)", "from_the_vacuum_eV": {"HSE06": -3.35, "screened hybrid": -3.3, "r²SCAN+rVV10": -3.35, "rev-vdW-DF2": -3.47, "r²SCAN+rVV10 with spin–orbit coupling": -3.33}, "above_the_valence_band_eV": {"HSE06": 1.87, "screened hybrid": 2.1, "r²SCAN+rVV10": 1.73, "rev-vdW-DF2": 1.61, "r²SCAN+rVV10 with spin–orbit coupling": 1.61}, "below_the_conduction_band_eV": {"HSE06": -0.3, "screened hybrid": -0.19, "r²SCAN+rVV10": -0.56, "rev-vdW-DF2": -0.5, "r²SCAN+rVV10 with spin–orbit coupling": -0.57}, "notes_on_the_results": {"caution": ["In HSE06 and the screened hybrid the perfect sheet's own level for trapped electrons is deeper than this one or within 0.2 eV of it, so in this step the defect holds them little better, if at all. At the charge -2, r²SCAN+rVV10 has another shape or spin than HSE06, and rev-vdW-DF2 starts from that."]}}], "agreement_of_the_methods": "HSE06, r²SCAN+rVV10 and rev-vdW-DF2 agree on the sign of the formation energy from the elements, and span 0.36 eV, or 9% of the largest. HSE06, screened hybrid, r²SCAN+rVV10 and rev-vdW-DF2 agree on its charge at mid-gap. From the vacuum, the 3 functionals' (+1/0) levels span 0.06 eV, or 4% of HSE06's gap. From the vacuum, the 4 functionals' (0/-1) levels span 0.13 eV, or 8% of HSE06's gap. From the vacuum, the 4 functionals' (-1/-2) levels span 0.17 eV, or 11% of HSE06's gap.", "states": [{"charge": 1, "method": "HSE06", "net_spin_μB": 1, "structure": "One Si lies 0.86 Å inwards and 0.13 Å sideways from a site of Te, with 3 Mo at 2.39 and 2.43 (×2) Å and 1 Te at 2.67 Å. A site of Te is empty, and around it Mo–Mo is 3.11 (×2) and 3.20 Å, against 3.51 Å in the perfect sheet. The two sites are 3.52 Å apart, in one plane of atoms. Of the host's atoms, these have drawn together: Mo–Mo from 3.51 to 3.11 Å (×2). The sheet bends by 0.2 Å across the cell.", "largest_moments_μB": ["Mo 0.32", "Mo 0.20", "Mo 0.17", "Mo 0.11", "Mo 0.11", "Mo -0.10", "Mo 0.06"], "Bader_charges_e": ["Si +0.17"], "one_electron_levels_in_the_gap_eV": {"HSE06": ["1.20: up, empty, 71% on Mo, 23% on Te, 5% on Si", "1.29: up, empty, 68% on Mo, 29% on Te", "1.36: up, empty, 74% on Mo, 24% on Te", "0.33: down, empty, 68% on Mo, 27% on Te, 5% on Si", "1.22: down, empty, 72% on Mo, 25% on Te", "1.33: down, empty, 64% on Mo, 28% on Te, 8% on Si"]}, "charge_correction_eV": 0.64, "nearest_atoms": ["Si 0.82 -1.54 0.82", "Mo 0.93 -3.73 -0.13", "Mo -0.90 -0.19 -0.25", "Mo 2.72 -0.40 -0.17", "Te 0.90 -1.52 -1.85", "Mo 0.74 2.45 -0.23", "Mo -2.45 2.50 -0.23", "Te -2.37 -1.31 1.70", "Te 2.44 1.50 1.68", "Te 0.85 4.43 1.64", "Te -4.16 1.57 1.67", "Te -2.51 4.46 1.65", "Te 4.34 -1.48 1.71", "Te -0.79 -4.50 1.77", "Te 2.68 -4.54 1.75", "Mo -2.46 -3.46 -0.06", "Te -0.86 1.62 -2.21", "Mo 4.38 -3.53 -0.07"], "next_states_found": [{"higher_by_eV": {"HSE06": 0.28}, "net_spin_μB": 3, "structure": "One Si lies 0.90 Å inwards and 0.05 Å sideways from a site of Te, with 3 Mo at 2.41, 2.43 and 2.45 Å and 1 Te at 2.64 Å. A site of Te is empty, and around it Mo–Mo is 3.36, 3.59 and 3.75 Å, against 3.51 Å in the perfect sheet. The two sites are 3.51 Å apart, in one plane of atoms."}]}, {"charge": 0, "method": "HSE06", "net_spin_μB": 0, "structure": "One Si lies 0.86 Å inwards and 0.12 Å sideways from a site of Te, with 3 Mo at 2.41 Å and 1 Te at 2.69 Å. A site of Te is empty, and around it Mo–Mo is 3.13, 3.17 and 3.20 Å, against 3.51 Å in the perfect sheet. The two sites are 3.51 Å apart, in one plane of atoms. Of the host's atoms, these have drawn together: Mo–Mo from 3.51 to 3.13 Å. The sheet bends by 0.2 Å across the cell.", "Bader_charges_e": ["Si +0.21"], "one_electron_levels_in_the_gap_eV": {"HSE06": ["1.25: empty, 72% on Mo, 25% on Te", "1.36: empty, 67% on Mo, 28% on Te, 5% on Si"], "r²SCAN+rVV10 with spin–orbit coupling": ["0.73 (×2): empty", "0.86 (×2): empty"]}, "nearest_atoms": ["Si 0.82 -1.51 0.81", "Mo 0.93 -3.73 -0.14", "Mo 2.74 -0.45 -0.20", "Mo -0.93 -0.26 -0.29", "Te 0.90 -1.56 -1.88", "Mo 0.74 2.44 -0.23", "Mo -2.46 2.47 -0.24", "Te -2.37 -1.33 1.69", "Te 2.44 1.46 1.66", "Te 0.85 4.41 1.64", "Te -4.16 1.54 1.66", "Te -2.51 4.42 1.65", "Te 4.33 -1.50 1.71", "Te -0.80 -4.50 1.75", "Te 2.68 -4.55 1.73", "Mo -2.47 -3.45 -0.08", "Te -0.86 1.60 -2.20"], "next_states_found": [{"higher_by_eV": {"HSE06": 0.37}, "net_spin_μB": 2, "structure": "One Si lies 0.90 Å inwards and 0.10 Å sideways from a site of Te, with 3 Mo at 2.42 and 2.45 (×2) Å and 1 Te at 2.63 Å. A site of Te is empty, and around it Mo–Mo is 3.19, 3.43 and 3.58 Å, against 3.51 Å in the perfect sheet. The two sites are 3.51 Å apart, in one plane of atoms. The sheet bends by 0.1 Å across the cell. Its moments are opposed (a broken-symmetry state), so this isn't a true gap between multiplets."}]}, {"charge": -1, "method": "HSE06", "net_spin_μB": 1, "structure": "One Si lies 0.90 Å inwards and 0.14 Å sideways from a site of Te, with 3 Mo at 2.43 Å and 1 Te at 2.63 Å. A site of Te is empty, and around it Mo–Mo is 3.13, 3.33 and 3.42 Å, against 3.51 Å in the perfect sheet. The two sites are 3.51 Å apart, in one plane of atoms. Of the host's atoms, these have drawn together: Mo–Mo from 3.51 to 3.13 Å. The sheet bends by 0.2 Å across the cell.", "largest_moments_μB": ["Mo 0.94", "Mo 0.76", "Mo -0.59", "Mo -0.24", "Mo 0.05", "Mo -0.05", "Mo 0.05"], "Bader_charges_e": ["Si +0.19"], "one_electron_levels_in_the_gap_eV": {"HSE06": ["0.26: up, filled, 69% on Mo, 29% on Te", "0.12: down, filled, 74% on Mo, 24% on Te", "1.49: down, empty, 76% on Mo, 21% on Te"], "r²SCAN+rVV10 with spin–orbit coupling": ["0.32: filled", "0.99: empty"]}, "charge_correction_eV": 0.63, "nearest_atoms": ["Si 0.81 -1.49 0.77", "Mo 0.93 -3.74 -0.15", "Mo -1.04 -0.35 -0.31", "Mo 2.80 -0.46 -0.18", "Te 0.91 -1.55 -1.86", "Mo -2.46 2.43 -0.22", "Mo 0.86 2.49 -0.26", "Te -2.44 -1.39 1.70", "Te 2.50 1.47 1.66", "Te -4.18 1.49 1.66", "Te -2.51 4.40 1.66", "Te 0.87 4.41 1.65", "Te 4.37 -1.53 1.72", "Te -0.80 -4.51 1.74", "Te 2.67 -4.55 1.73", "Te -0.82 1.57 -2.15", "Mo -2.49 -3.49 -0.09"], "next_states_found": [{"higher_by_eV": {"HSE06": 0.32}, "net_spin_μB": 3, "structure": "One Si lies 0.88 Å inwards and 0.07 Å sideways from a site of Te, with 3 Mo at 2.41 (×2) and 2.42 Å and 1 Te at 2.67 Å. A site of Te is empty, and around it Mo–Mo is 3.47, 3.60 and 3.63 Å, against 3.51 Å in the perfect sheet. The two sites are 3.51 Å apart, in one plane of atoms."}]}, {"charge": -2, "method": "HSE06", "net_spin_μB": 2, "structure": "One Si lies 0.89 Å inwards and 0.15 Å sideways from a site of Te, with 3 Mo at 2.41 and 2.44 (×2) Å and 1 Te at 2.64 Å. A site of Te is empty, and around it Mo–Mo is 3.22 and 3.38 (×2) Å, against 3.51 Å in the perfect sheet. The two sites are 3.51 Å apart, in one plane of atoms. The sheet bends by 0.2 Å across the cell.", "largest_moments_μB": ["Mo 1.00", "Mo 0.89", "Mo 0.66", "Mo -0.27", "Mo -0.19", "Mo -0.19", "Mo 0.05"], "Bader_charges_e": ["Si +0.19"], "one_electron_levels_in_the_gap_eV": {"HSE06": ["0.42: up, filled, 72% on Mo, 27% on Te", "0.62: up, filled, 73% on Mo, 25% on Te", "0.19: down, filled, 74% on Mo, 25% on Te", "0.38: down, filled, 75% on Mo, 23% on Te"], "r²SCAN+rVV10 with spin–orbit coupling": ["0.12 (×2): filled", "0.59 (×2): filled"]}, "charge_correction_eV": 2.57, "nearest_atoms": ["Si 0.82 -1.48 0.77", "Mo -1.03 -0.36 -0.31", "Mo 2.81 -0.48 -0.20", "Mo 0.93 -3.74 -0.15", "Te 0.91 -1.56 -1.87", "Mo 0.89 2.41 -0.26", "Mo -2.50 2.49 -0.26", "Te -2.44 -1.41 1.69", "Te 2.50 1.42 1.66", "Te 0.86 4.38 1.62", "Te -4.17 1.47 1.62", "Te -2.51 4.41 1.66", "Te -0.80 -4.52 1.75", "Te 4.37 -1.55 1.71", "Te 2.67 -4.56 1.73", "Te -0.84 1.57 -2.15", "Mo -2.49 -3.51 -0.09"], "next_states_found": [{"higher_by_eV": {"HSE06": 0.02}, "net_spin_μB": 0, "structure": "One Si lies 0.93 Å inwards and 0.23 Å sideways from a site of Te, with 3 Mo at 2.42 and 2.45 (×2) Å and 1 Te at 2.61 Å. A site of Te is empty, and around it Mo–Mo is 3.18, 3.20 and 3.51 Å, against 3.51 Å in the perfect sheet. The two sites are 3.51 Å apart, in one plane of atoms. The sheet bends by 0.2 Å across the cell. Its moments are opposed (a broken-symmetry state), so this isn't a true gap between multiplets."}, {"higher_by_eV": {"HSE06": 0.09}, "net_spin_μB": 0, "structure": "One Si lies 0.96 Å inwards and 0.33 Å sideways from a site of Te, with 3 Mo at 2.45 (×2) and 2.47 Å and 1 Te at 2.56 Å. A site of Te is empty, and around it Mo–Mo is 2.98, 3.09 and 3.48 Å, against 3.51 Å in the perfect sheet. The two sites are 3.51 Å apart, in one plane of atoms. Of the host's atoms, these have drawn together: Mo–Mo from 3.51 to 2.98 Å, Mo–Mo from 3.51 to 3.09 Å and Mo–Mo from 3.51 to 3.14 Å. The sheet bends by 0.2 Å across the cell."}]}], "lowest_neutral_shapes_of_the_search": [{"method": "r²SCAN+rVV10, roughly, in the small cell", "above_the_lowest_eV": 0.0, "net_spin_μB": 0, "structure": "One Si lies 0.83 Å inwards and 0.11 Å sideways from a site of Te, with 3 Mo at 2.43 Å and 1 Te at 2.69 Å. A site of Te is empty, and around it Mo–Mo is 3.15 and 3.23 (×2) Å, against 3.54 Å in the perfect sheet. The two sites are 3.54 Å apart, in one plane of atoms. Of the host's atoms, these have drawn together: Mo–Mo from 3.54 to 3.15 Å."}, {"method": "r²SCAN+rVV10, roughly, in the small cell", "above_the_lowest_eV": 1.22, "net_spin_μB": 0, "structure": "One Si lies 0.32 Å inwards from a site of Te, with 3 Mo at 2.39, 2.45 and 2.50 Å. A site of Te is empty, and around it Mo–Mo is 4.22 and 4.31 (×2) Å, against 3.54 Å in the perfect sheet. The two sites are 3.54 Å apart, in one plane of atoms. Of the host's atoms, these have drawn together: Mo–Mo from 3.54 to 3.17 Å."}], "the_same_neutral_atoms_as_another_defect": {"lower_by_eV": {"HSE06": 0.06, "r²SCAN+rVV10": 0.06}, "method": "HSE06", "net_spin_μB": 0, "structure": "One Si lies 0.84 Å inwards and 0.10 Å sideways from a site of Te, with 3 Mo at 2.41 Å and 1 Te at 2.67 Å. A site of Te is empty, and around it Mo–Mo is 3.08, 3.16 and 3.21 Å, against 3.51 Å in the perfect sheet. The two sites are 5.02 Å apart. Of the host's atoms, these have drawn together: Mo–Mo from 3.51 to 3.08 Å."}, "run_times": ["r²SCAN+rVV10 single point in our DFT code (36 atoms): 14 s on 4 vCPUs (AMD EPYC).", "r²SCAN+rVV10 rough relaxations of the search, up to eight in turn, in our DFT code, 21 runs (35 atoms): 52 to 1,714 s each on 4 vCPUs (AMD EPYC 9755).", "relaxations with a learned potential, and not DFT (35 atoms): 6 s on one shared H100.", "r²SCAN+rVV10 single point in our DFT code, 6 runs (107 to 108 atoms): 43 to 324 s each on 16 vCPUs (AMD EPYC, AMD EPYC 9755).", "r²SCAN+rVV10 relaxation in our DFT code, 15 runs (107 atoms): 163 to 2,051 s each on 16 vCPUs (AMD EPYC 9755).", "HSE06 single point in our DFT code (108 atoms): 14 s on one H100.", "HSE06 relaxation in our DFT code, 14 runs (107 atoms): 15 to 54 s each on one H100.", "r²SCAN+rVV10 search for a lower electronic state in our DFT code, 6 runs (107 atoms): 743 to 2,397 s each on 16 vCPUs (AMD EPYC 9755).", "HSE06 search for a lower electronic state in our DFT code, 7 runs (107 atoms): 53 to 142 s each on one H100.", "screened hybrid single point in our DFT code (108 atoms): 31 s on one H200.", "screened hybrid single point with a search for a lower electronic state in our DFT code, 5 runs (107 atoms): 51 to 160 s each on one H100.", "rev-vdW-DF2 single point in our DFT code (108 atoms): 26 s on 16 vCPUs (AMD EPYC).", "rev-vdW-DF2 relaxation with a search for a lower electronic state in our DFT code, 5 runs (107 atoms): 116 to 522 s each on 16 vCPUs (AMD EPYC 9755, Intel Xeon 6975P-C).", "r²SCAN+rVV10 spin–orbit single point in our DFT code (108 atoms): 15 s on one H200.", "r²SCAN+rVV10 spin–orbit single point with a search for a lower electronic state in our DFT code, 4 runs (107 atoms): 22 to 62 s each on one H100."]}